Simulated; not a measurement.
{"formula": "K5La4Si4O16F", "space_group": "I-4", "property": "Seebeck coefficient against doping and temperature", "of": {"carriers": "electrons"}, "method": {"name": "Boltzmann equation at a constant relaxation time, on HSE06's bands with spin–orbit coupling, as our own script fitted them to its levels and r²SCAN's", "program": "The DFT code and BoltzTraP2 26.3.1", "known_error": "In our only tests with gaps over 1 eV in r²SCAN, on three oxides and TiCoSb, whose gaps reach 2.2 eV, it fell short of all 14 measured coefficients, typically by a third."}, "notes": ["BoltzTraP2 interpolated the bands from 74 k-points that symmetry leaves distinct, and misses further points near the edges by about 3 meV.", "Each mass is that of one parabolic band with as many electrons and the same conductivity or Seebeck coefficient.", "The values without an axis are for grains of all orientations side by side.", "While one sign of carrier conducts, the coefficient depends on how the relaxation time changes with energy, and not on its length. The second set of values has scattering in proportion to the density of states, which in doped crystals missed measurements by more, nearly always falling short, and sometimes had the wrong sign.", "The highest power factor is sought among the dopings of 10¹⁷ to 10²¹ per cm³ that give the coefficient the carriers' own sign, and leave the Fermi level within 0.5 eV of the gap.", "Doping only moves the Fermi level in the static crystal's bands, which is crude at 10²¹ per cm³. Phonon drag and polarons are left out, and whether the crystal can be so doped or so heated isn't calculated.", "The remaining notes are on the crystal's structure and ground state.", "The gap in r²SCAN is typically 20 to 30% too narrow, by our tests."], "caution": "Some of these results are doubtful; see the notes after them.", "structure": {"cell": {"a": 12.515, "c": 5.537}, "sites": [["K", "2a", 0, 0, 0], ["K", "8g", 0.0928, 0.3971, 0.4996], ["La", "8g", 0.1179, 0.8147, 0.5141], ["Si", "8g", 0.1035, 0.2456, 0.0078], ["O", "8g", 0.0364, 0.2062, 0.245], ["O", "8g", 0.0494, 0.199, 0.7608], ["O", "8g", 0.1149, 0.3758, 0.9963], ["O", "8g", 0.1995, 0.7752, 0.9549], ["F", "2b", 0, 0, 0.5]], "relaxed_in": "r²SCAN", "starting_structure": "a calculated one from the Materials Project"}, "values": {"seebeck_coefficient_microvolt_per_K": null}, "ground_state": {"method": "r²SCAN", "program": "dft", "energy_above_hull_meV_per_atom": 0, "magnetic_order": "none"}, "notes_on_the_results": {"notes": ["The fit to HSE06's levels misses by more than our check allows. So the figures are only a guide, and aren't counted as this crystal's values.", "The bands are r²SCAN's, corrected by a fit to HSE06's own levels at 47 k-points. Near the edges the fit misses a point that is left out of it by about 44 meV, on average.", "The bands have a gap of 6.91 eV, against a gap of 5.52 eV in r²SCAN with spin–orbit coupling. HSE06 places f bands only roughly, so these results would be unreliable if the narrow f bands of La lay near a band edge, which this calculation doesn't tell.", "Within 0.3 eV of their bottom, the conduction bands have minima at a point near k = (0.08, 0, 0) (one valley, in one spin–orbit branch) and at the zone-boundary point k = (1, 0, 0) (one valley, in one spin–orbit branch, 0.28 eV higher). Here k is in the reciprocal axes of the conventional cell. Near the conduction band's bottom the fit misses one of HSE06's own levels by 89 meV, so a valley there may be only the fit's, and the electrons' masses and coefficients may be well off. Valleys with a barrier of under 15 meV between them count as one. Where the coupling parts the spins, a valley that is named for a point may lie beside it."]}, "run_times": {"this_property": ["r²SCAN+SOC single point with band energies, 6 runs (30 atoms, 24 k-points): from 42 s (bands at 3 k-points) to 1.9 min (bands at 44 k-points) on 16 vCPUs (Intel Xeon), summing to 7.5 min.", "Gaussian-process model of a hybrid's correction to the bands, 5 runs: 1 to 2 s each on 4 vCPUs (AMD EPYC), summing to 8 s.", "HSE06+SOC single point with band energies, 7 runs (30 atoms, 3×3×3 k-mesh, light settings): from 3.0 min to 14 min (both of those: bands at 6 k-points) on 16 vCPUs, summing to 56 min.", "BoltzTraP2, band interpolation and Boltzmann transport (30 atoms, 90 bands, 74 irreducible k-points): 19 s on 4 vCPUs (AMD EPYC).", "BoltzTraP2, band interpolation and search for valleys (30 atoms, 90 bands, 74 irreducible k-points): 8 s on 4 vCPUs (AMD EPYC).", "Together these used 17 vCPU-hours."]}}